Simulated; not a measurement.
{"material": "P6₃/mcm Nb₅N₆(0001) on Pm-3m PrHg(111)", "family": "joints between two conductors", "design": {"substrate": "PrHg", "film": "Nb5N6", "fit": 1}, "method": "One abrupt interface between two stoichiometric slabs in vacuum, at 0 K, with the film strained to the substrate. Indices are on the axes of each space group's standard setting. Each crystal was relaxed beforehand in r²SCAN+rVV10 in VASP. The learned potential PET-MAD ranked its faces and endings, and with D3 chose the arrangement, and but for magnetic metals and some other magnets set the film's thinning and inner displacements and each slab's far face, which DFT holds as they are. r²SCAN+rVV10 in our DFT code (PAW, 480 eV, dipole correction) relaxed up to 6 Å on each side of the interface, and the same atoms of each slab alone, for up to three pairs of endings. The values are those of the pair with the highest work of separation less the cost of its two cuts, which is the potential's less what the bare slabs gain in DFT.", "check_against_measurements": {"summary": "The works were compared with published values for 30 pairs. The 6 pairs of solid elements, whose values rest on estimated surface energies, were 0.27 J/m² off (root mean square), but the 24 of a metal on a carbide, nitride or boride, mostly measured as liquid drops and then raised by 28% (the median by which the solid metals' calculated surface energies exceed their liquids' measured surface tensions), were 1.3 J/m² too high on average, and their differences hardly beat predicting none (1.15 against 1.26 J/m²). The work functions of 41 faces, nearly all of elements, were 0.31 eV off, and 0.11 eV too low on average. Works between other compounds, and the distance, are unchecked. About a fifth of the library was added after this comparison: most of its magnets, ordered alloys and semimetals, every crystal of over 24 atoms, and those with Pr, Nd or a noble gas.", "properties": {"work of separation": {"bar": "missed, with an error in a change of 1.18 J/m², against a bar of 0.45 and 1.44 for predicting no change", "least_change_taken_as_resolved": "1.45 J/m²"}, "contact potential": {"bar": "missed, with an error in a change of 0.41 eV, against a bar of 0.30 and 0.82 for predicting no change", "least_change_taken_as_resolved": "0.45 eV"}}}, "warnings": ["The 4f electrons of Pr are held in the core, as for a trivalent atom, by pslibrary's PAW files with an added f projector that was set by agreement with VASP.", "Nothing tests how far the two crystals would react in time, or whether this interface could be grown. Other faces, endings or oxygen contents can give very different values."], "substrate": {"formula": "PrHg", "space_group": "Pm-3m", "lattice_lengths_A": [3.825, 3.825, 3.825], "face": "(111)", "cells_in_the_ending": 1, "outer_planes_before_relaxing": "Pr, Hg at 1.1 Å, Pr at 2.2 Å", "on_the_relaxed_bare_face": "each element's outermost atom lies at a depth of 0.0 Å for Pr and 0.7 Å for Hg", "bare_work_function_eV": 2.64}, "film": {"formula": "Nb5N6", "space_group": "P6_3/mcm", "lattice_lengths_A": [5.2, 5.2, 10.387], "face": "(0001)", "cells_in_the_ending": 1, "outer_planes_before_relaxing": "Nb, N₃ at 1.3 Å, Nb₃ at 2.6 Å (the cut goes through a plane of Nb₂, and leaves it partly filled, with Nb)", "on_the_relaxed_bare_face": "each element's outermost atom lies at a depth of 0.0 Å for Nb and 0.9 Å for N", "note": "The lattice lengths are the unstrained crystal's, and the bare levels the strained film's.", "bare_work_function_eV": 3.41}, "fit": "1 cell of Nb₅N₆(0001) on 1 of PrHg(111), with [2-1-10] along [10-1], in 25.3 Å² and 45 atoms; the film is strained by +4.0% and +4.0% in the plane and −2.6% along its normal", "values": {"work_of_separation_J_per_m2": 3.0, "shortest_distance_across_A": 2.57, "contact_potential_eV": 0.77}, "standard_errors": {}, "definitions": {"work_of_separation_J_per_m2": "The energy to part the interface into two relaxed slabs, with the film still strained.", "shortest_distance_across_A": "The shortest distance between an atom of the substrate and one of the film.", "contact_potential_eV": "The film's work function less the substrate's, on the bare faces that join."}, "search": ["the learned potential PET-MAD, with D3's dispersion, relaxed 32 placings of 2 pairs of endings, and has a work of separation of 3.23 J/m² for this one", "PrHg ends, before relaxing and in one cell of its face, in Pr, Hg at 1.1 Å, Pr at 2.2 Å", "Nb₅N₆ ends, before relaxing and in one cell of its face, in Nb, N₃ at 1.3 Å, Nb₃ at 2.6 Å (the cut goes through a plane of Nb₂, and leaves it partly filled, with Nb)", "the potential has no spin, and was given La in place of Pr"], "other_endings": ["in the same DFT with PrHg ending in Hg, Pr at 1.1 Å, Hg at 2.2 Å, which ranks 0.47 J/m² behind: contact potential −0.26 eV and work of separation 2.55 J/m², with a bare work function of 3.67 eV for PrHg and N–Pr nearest across (its joined cell's furthest atom, of Pr, moved 0.86 Å)"], "bonding": "shortest distance across 2.57 Å (N–Pr, the film's atom first); contacts within 1.17 times their covalent radii and 0.7 Å of both atoms' shortest: N–Pr 11.8 per nm² at 2.57–2.58 Å, Nb–Pr 15.8 per nm² at 3.26–3.33 Å", "structure": {"cell_A": [[5.41, 0.0, 0.0], [-2.705, 4.685, 0.0], [0.0, 0.0, 40.96]], "symbols": "Hg Pr Hg Pr Hg Pr Hg Pr Hg Pr Hg Pr Nb N N N Nb Nb Nb N N N Nb Nb N N N Nb Nb Nb N N N Nb Nb N N N Nb Nb Nb N N N Nb", "substrate_atoms": 12, "positions_from_the_learned_potential_A": [[-0.01, 3.11, 6.54], [2.7, 1.55, 7.42], [2.7, 4.68, 8.49], [-0.01, 3.12, 9.74], [2.7, 1.56, 10.79], [-0.0, 0.0, 11.99], [0.0, 3.12, 13.09], [2.71, 1.56, 14.25], [-2.7, 4.68, 15.37], [0.01, 3.12, 16.54], [2.71, 1.56, 17.65], [-2.7, 4.68, 19.03], [0.01, 3.11, 34.42], [-0.84, 1.62, 33.6], [1.73, 3.13, 33.6], [-0.86, 4.61, 33.6], [0.96, 1.48, 32.28], [3.53, 3.1, 32.28], [3.65, 0.07, 32.28], [-0.91, 4.61, 31.0], [-0.83, 1.57, 31.0], [1.76, 3.16, 31.0], [2.71, 4.68, 29.76], [0.01, 3.11, 29.76], [-1.75, 3.18, 28.53], [0.84, 1.56, 28.53], [0.93, 4.61, 28.53], [4.47, 1.55, 27.23], [1.82, 0.04, 27.23], [1.84, 3.08, 27.23], [0.83, 1.56, 25.93], [0.94, 4.61, 25.93], [-1.75, 3.17, 25.93], [0.0, 3.11, 24.7], [2.71, 4.68, 24.69], [-0.83, 1.56, 23.46], [1.77, 3.17, 23.46], [-0.92, 4.62, 23.46], [0.97, 1.51, 22.17], [3.55, 3.09, 22.17], [3.62, 0.06, 22.17], [-0.9, 4.61, 20.85], [-0.83, 1.58, 20.85], [1.76, 3.16, 20.85], [0.01, 3.12, 19.92]], "relaxed_positions_A": [[-0.01, 3.11, 6.54], [2.7, 1.55, 7.42], [2.7, 4.68, 8.49], [-0.01, 3.12, 9.74], [2.7, 1.56, 10.79], [0.0, 0.0, 11.99], [0.0, 3.12, 13.09], [2.71, 1.56, 14.2], [-2.69, 4.67, 15.31], [0.01, 3.12, 16.48], [2.71, 1.56, 17.78], [-2.7, 4.68, 18.88], [0.01, 3.12, 34.31], [-0.84, 1.62, 33.48], [1.74, 3.13, 33.48], [-0.86, 4.61, 33.49], [0.97, 1.48, 32.17], [3.53, 3.11, 32.17], [3.65, 0.07, 32.17], [-0.91, 4.61, 30.88], [-0.82, 1.57, 30.88], [1.77, 3.17, 30.88], [2.71, 4.68, 29.65], [0.01, 3.11, 29.64], [-1.75, 3.18, 28.42], [0.84, 1.56, 28.42], [0.94, 4.61, 28.41], [4.47, 1.55, 27.11], [1.83, 0.04, 27.12], [1.85, 3.08, 27.11], [0.84, 1.57, 25.81], [0.94, 4.61, 25.81], [-1.75, 3.18, 25.81], [-0.0, 3.11, 24.53], [2.71, 4.67, 24.62], [-0.83, 1.56, 23.35], [1.77, 3.17, 23.36], [-0.92, 4.62, 23.35], [0.97, 1.52, 22.05], [3.55, 3.08, 22.05], [3.62, 0.07, 22.05], [-0.92, 4.61, 20.75], [-0.82, 1.56, 20.75], [1.77, 3.18, 20.75], [0.01, 3.12, 19.81]], "largest_force_eV_per_A": 0.046}, "run_times": ["structure search with the learned potential PET-MAD and D3 (45 atoms): 103 s on 16 vCPUs (AMD EPYC).", "r²SCAN+rVV10 relaxation of a slab in our DFT code, 3 runs (33 to 45 atoms): 380 to 1,532 s each on 16 vCPUs (Intel Xeon).", "r²SCAN+rVV10 single point of a slab in our DFT code, 3 runs (33 to 45 atoms): 162 to 1,328 s each on 16 vCPUs (Intel Xeon).", "r²SCAN+rVV10 relaxation of a slab in our DFT code, 2 runs (12 atoms): 42 s each on 16 vCPUs (AMD EPYC, Intel Xeon).", "r²SCAN+rVV10 single point of a slab in our DFT code, 2 runs (12 atoms): 24 to 30 s each on 16 vCPUs (AMD EPYC, Intel Xeon)."]}